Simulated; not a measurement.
{"title": "Diffusion of Pd through RhAl, by Rh vacancies", "series": ["Guests in RhAl, on the Rh site", "Pd in intermetallic compounds, on a host atom's site"], "method": "Plane-wave PAW DFT in our DFT code, in a neutral periodic cell of the ideal crystal, of fixed size, at 0 K, with no zero-point energy or spin–orbit coupling. The learned potential PET-OMat-S 1.0 proposed starting structures, and gives none of the values. r²SCAN relaxed them with quicker settings: a 2×2×2 k-mesh, a smearing of 0.2 eV, coarser grids, larger cores for a host's late metals, and plane waves that fade out around 390 eV. r²SCAN's energies are single points at those structures, on a 8×8×8 mesh (interpolated from a coarser one) with that cutoff at 450 eV and a search for lower electronic and magnetic states, and are extrapolated from a smearing of 0.1 eV to none. PBEsol, RPBE and optB86b-vdW gave single points on the coarse mesh, with spin only where r²SCAN has moments and with those structures stretched to each one's own lattice, and take r²SCAN's correction for the mesh.", "search": "The potential found 4 forms and tried 34 paths between them. r²SCAN then made 5 relaxations, screened the saddles that could matter by single points, and made 2 climbing-image elastic bands, from bent starts. No saddle's vibrations were calculated. The search allows one vacancy, within 5.4 Å of the guest, and at most one host atom on a wrong site, so it leaves out clusters of vacancies. This is diffusion through the perfect lattice, while in a real film grain boundaries are often much faster.", "definitions": "The migration barrier is the highest saddle of the lowest path found on which the guest can travel without end, over the defect's lowest form. The pair has to travel as a whole, so the vacancy must also get round the guest, or leave it and come back. A binding energy is positive where the two attract. The activation energies are the highest saddle over the lone guest on its site, with and without the cost of making the vacancy, and hold at low temperature while few guests are paired. But where a vacancy costs less than the binding energy, most guests on these sites are paired in equilibrium, so the one with equilibrium vacancies counts from the pair, and equals the migration barrier. Clusters aren't allowed for. A guest that prefers another sort of site has to pay that difference too. A removed host atom goes to a reservoir at either of two limits. Each is where the host meets that pure element (face-centred cubic Rh; face-centred cubic Al) or, if that comes first, where the other element's vacancies cost nothing. Each method has its own limits, which are named as in r²SCAN. These are outer bounds, which ignore antisites, the host's other compounds and any that the guest would form. A relaxation volume is by how much the defect would swell a free crystal, and directions are on the conventional cell's three axes.", "known_errors": "Against measurements, the main method's activation energies with equilibrium vacancies, taken at a pure element's chemical potential or midway between the two and not at these records' narrower limits, were 51% off on average (2.25 eV, and at worst 101% too high, for Mo in MoSi₂) for 10 cases in TiC, ZrC, NbC, NiAl, MoSi₂, TiSi₂, CoSi₂ and TiN, and 9 were too high. That misses our mark for the values. The other functionals erred alike. The cell's size and the search's limits explain a part. The rest, which wasn't tested, is probably that real samples are off stoichiometry, and diffuse by clusters of defects or along boundaries. So diffusion in a real film may be many decades faster. The barrier wasn't checked apart from the other terms. In tests, a final mesh 1.6 times as dense moved 9 barriers by 0.01 eV on average (0.4% of their size, and 0.03 eV at most), and 21 vacancies' formation energies by 0.03 eV on average (1.4% of their size, and 0.13 eV at most). Cells of twice the size moved 14 barriers by 0.09 eV on average (3.0% of their size, and 0.39 eV at most), and 12 vacancies' formation energies by 0.07 eV on average (2.3% of their size, and 0.29 eV at most). VASP in our DFT code's place moved 7 barriers by 0.01 eV on average (0.3% of their size, and 0.02 eV at most), and 4 vacancies' formation energies by 0.01 eV on average (0.3% of their size, and 0.02 eV at most). The search can miss a lower path or form. Of 53 routes that a test searched again, twice as hard and with other potentials, 4 ended with a saddle or a resting form over 0.1 eV lower, and 2 with one that much higher, by up to 23% of the barrier. Binding energies are less sure in proportion. The denser mesh moved 7 of them by 0.03 eV on average (9% of their size, and 0.06 eV at most), and the larger cells moved 10 by 0.04 eV (10%, and 0.14 eV at most).", "doubts": ["Some of these results are doubtful; see the notes after them."], "host": {"name": "RhAl", "structure": "CsCl type", "space_group": "Pm-3m (221)", "r²SCAN lattice constants, Å": [2.979, 2.979, 2.979], "r²SCAN bulk modulus, GPa": 213, "supercell": "108 sites, at least 12.64 Å from their images", "formation energy, eV per atom": {"r²SCAN": -1.16, "PBEsol": -1.09, "RPBE": -1.06, "optB86b-vdW": -1.07}, "r²SCAN mean Bader charges, e": {"Rh": -2.15, "Al": 2.15}, "r²SCAN chemical potentials, in eV from the pure elements'": {"Rh-rich (where Al vacancies cost nothing)": {"Rh": -0.2, "Al": -2.13}, "Al-rich (where Rh vacancies cost nothing)": {"Rh": -1.98, "Al": -0.34}}}, "values": {"migration barrier, eV": {"r²SCAN": 3.57, "PBEsol": 3.51, "RPBE": 3.15, "optB86b-vdW": 3.32}, "vacancy's formation energy, eV": {"against pure Rh": {"r²SCAN": 1.98, "PBEsol": 1.94, "RPBE": 1.82, "optB86b-vdW": 1.85}, "Rh-rich (where Al vacancies cost nothing)": {"r²SCAN": 1.78, "PBEsol": 1.94, "RPBE": 1.59, "optB86b-vdW": 1.73}, "Al-rich (where Rh vacancies cost nothing)": {"r²SCAN": 0.0, "PBEsol": 0.0, "RPBE": 0.0, "optB86b-vdW": 0.0}}, "activation energy with equilibrium vacancies, eV": {"Rh-rich (where Al vacancies cost nothing)": {"r²SCAN": 5.18, "PBEsol": 5.29, "RPBE": 4.6, "optB86b-vdW": 4.91}, "Al-rich (where Rh vacancies cost nothing)": {"r²SCAN": 3.57, "PBEsol": 3.51, "RPBE": 3.15, "optB86b-vdW": 3.32}}, "binding energy of the lowest pair, eV": {"r²SCAN": 0.17, "PBEsol": 0.16, "RPBE": 0.14, "optB86b-vdW": 0.14}, "activation energy at a fixed concentration of vacancies, eV": {"r²SCAN": 3.4, "PBEsol": 3.36, "RPBE": 3.01, "optB86b-vdW": 3.17}, "r²SCAN binding energy of a pair 5.16 Å apart, partly with the quicker settings, eV": 0.07, "the path's highest hop that moves the guest": {"in which": "the guest moves 3.04 Å", "its top over the lowest pair, eV": {"r²SCAN": 2.81, "PBEsol": 2.82, "RPBE": 2.46, "optB86b-vdW": 2.62}}, "directions": "That barrier is for travel in all three dimensions.", "agreement": "r²SCAN, PBEsol, RPBE and optB86b-vdW put the migration barrier from 3.15 to 3.57 eV, a spread of 12% of r²SCAN's value."}, "rates": {"about": "Each is log₁₀ of a rate in s⁻¹, as ν exp(−E/kT) with that functional's energy. ν is 4.2 THz, the frequency in a sine-shaped well of the limiting hop's r²SCAN height, length and mass. That leaves out the entropy and the number of equivalent hops, which can add two or more decades, and an error of 0.1 eV is 0.75 decades at 400 °C.", "one pair's passages over the highest saddle": {"100 °C": {"r²SCAN": -35.5, "PBEsol": -34.8, "RPBE": -29.9, "optB86b-vdW": -32.2}, "400 °C": {"r²SCAN": -14.1, "PBEsol": -13.7, "RPBE": -11.0, "optB86b-vdW": -12.2}, "800 °C": {"r²SCAN": -4.1, "PBEsol": -3.9, "RPBE": -2.2, "optB86b-vdW": -3.0}}}, "the lowest form, in r²SCAN": {"form": "The guest is on a site of Rh, 0.03 Å from its centre. Empty site: Rh (3.0 Å from the guest).", "guest's nearest atoms' distances, Å": {"Al": [2.59, 2.59, 2.59, 2.59, 2.6, 2.6, 2.6, 2.6], "Rh": [2.95, 2.97, 2.97, 2.97, 2.97]}, "guest's Bader charge, e": -2.06, "guest's Bader volume, Å³": 22.7, "guest's moment, μB": 0.0, "relaxation volume, Å³": -2.2, "atoms around the guest (x y z from it, Å)": "Al 1.50 -1.50 -1.47; Al 1.50 1.50 -1.47; Al -1.51 -1.50 -1.47; Al -1.51 1.51 -1.47; Al -1.46 -1.46 1.59; Al 1.46 -1.46 1.59; Al 1.46 1.46 1.59; Al -1.46 1.46 1.59; Rh 0.00 0.00 -2.95; Rh 2.97 0.00 0.04; Rh 0.00 -2.97 0.04; Rh 0.00 2.97 0.04; Rh -2.97 0.00 0.04"}, "the highest saddle, in r²SCAN": {"on a hop in which": "an atom of Rh moves 3.05 Å", "that atom's nearest atoms' distances, Å": {"Al": [2.32, 2.32, 2.33, 2.33]}, "guest's nearest atoms' distances, Å": {"Al": [2.58, 2.58, 2.6, 2.6, 2.62, 2.62, 2.62, 2.62], "Rh": [2.95, 2.98, 2.99, 3.01, 3.01, 3.31]}, "guest's Bader charge, e": -1.79, "guest's Bader volume, Å³": 21.3, "guest's moment, μB": 0.0, "relaxation volume, Å³": 4.3, "atoms around the guest (x y z from it, Å)": "Al -1.45 -1.46 1.55; Al -1.45 1.46 1.55; Al -1.50 -1.49 -1.51; Al -1.50 1.49 -1.51; Al 1.51 -1.67 1.34; Al 1.51 1.67 1.34; Al 1.51 1.50 -1.53; Al 1.51 -1.50 -1.53; Rh -2.95 0.00 0.01; Rh 2.98 0.00 0.00; Rh 0.01 0.00 -2.99; Rh -0.02 -3.01 -0.03; Rh -0.02 3.01 -0.03; Rh 1.49 0.00 2.96"}, "path": {"about": "Energies here are r²SCAN's with the quicker settings, over form A, which is the lowest with the final ones. These hops can be repeated without end, and each round advances the guest by 1.72 Å along [1 1 1] on average.", "forms": {"A": {"energy, eV": 0.0, "form": "The guest is on a site of Rh, 0.03 Å from its centre. Empty site: Rh (3.0 Å from the guest)."}, "B": {"energy, eV": 0.07, "form": "The guest is on a site of Rh, 0.01 Å from its centre. Empty site: Rh (4.2 Å from the guest)."}}, "hops": [{"from": "A", "to": "B", "in which": "an atom of Rh moves 3.05 Å", "top, eV": 3.44}, {"from": "B", "to": "A", "in which": "an atom of Rh moves 3.05 Å", "top, eV": 3.44}, {"from": "A", "to": "A", "in which": "the guest moves 3.04 Å", "top, eV": 2.8}]}, "notes_on_the_results": {"doubts": ["A host atom's hop limits the path, and atoms can take wrong sites well under its top. Cycles with two host atoms on wrong sites weren't tried, so the barrier is an upper bound."]}, "run_times": ["r²SCAN relaxation of the perfect supercell, in our DFT code (108 atoms): 87 s on 16 vCPUs (AMD EPYC).", "r²SCAN single points at the full cutoff, on the fine mesh with a search for lower electronic states, and on the coarse mesh, in our DFT code, 7 runs (107 to 108 atoms): 41 to 55 s each on one H100.", "single points in PBEsol, RPBE, optB86b-vdW, in our DFT code, 4 runs (107 to 108 atoms): 11 to 48 s each on one H100.", "relaxations of a reference crystal or molecule in each functional, in our DFT code, 8 runs (1 to 2 atoms): 5 to 16 s each on 8 vCPUs (AMD EPYC, Intel Xeon).", "a search for forms and paths with the learned potential PET-OMat-S 1.0, which only proposes structures (107 atoms): 301 s on 8 vCPUs (Intel Xeon).", "a stretch of the search for the lowest path, which is many r²SCAN relaxations and elastic bands, in our DFT code (107 atoms): 43 s on one H100.", "a search for single sites' forms with the learned potential PET-OMat-S 1.0, which only proposes structures, 2 runs (107 to 108 atoms): 28 to 233 s each on 4 vCPUs (AMD EPYC, Intel Xeon).", "r²SCAN relaxations of one site, in our DFT code, 2 runs (107 to 108 atoms): 32 to 39 s each on 8 vCPUs (AMD EPYC, AMD EPYC 9755)."]}